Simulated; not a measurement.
{"step": "Ru(cyclo[C(CH2CH2)CHCHCHCH])(EtCp)* → Ru(EtCp)* + cyclo[C(CH2CH2)CHCHCHCH]*", "abbreviations": {"EtCp": "ethylcyclopentadienyl, C7H9"}, "face": "RuAl(110)", "about": "Part of a network of reactions for the thermal atomic layer deposition of RuAl on itself. The slab was cut from the crystal at rev-vdW-DF2's lattice (a = 2.993 Å), and is 6.3 Å thick, with its lowest 50% of atoms held and Al and Ru outermost. In rev-vdW-DF2 its surface energy is 42% above that of the lowest face that was tried, (100), at chemical potentials midway between those of the film's equilibria with its two neighbouring solids. In rev-vdW-DF2's tests of this slab with Cl, CO and an adatom, a finer k-mesh than the energies' moved an energy of adsorption by up to 0.007 eV (0.4%), a wider cell (where the site was the same) by 0.01 eV (0.6%), and more held layers by 0.05 eV (2.7%), where the percentages are of those energies' mean size. The clean slab has no moment in rev-vdW-DF2, but r²SCAN+rVV10 has a magnetic state that is 1 meV an atom lower, which isn't used.", "method": "Plane-wave PAW DFT in our DFT code. rev-vdW-DF2 made the structures and vibrations, from starts that learned potentials proposed, and r²SCAN+rVV10, optB88-vdW and RPBE are single points on those structures. optB88-vdW is close kin to rev-vdW-DF2, so their agreement shows little, and RPBE has no dispersion, so it binds large fragments too weakly. A star marks what is adsorbed. Each fragment is alone in its cell on a clean face, where a film that grows is crowded and rough. Energies are electronic, with no zero-point energy unless they say so. The slab is Al56Ru56, with its lowest 56 atoms held, in a cell of 1.77 nm² by 25 Å, with a dipole correction. Its k-mesh is 2×2 shifted for structures and 3×3 shifted for energies, which are extrapolated from a Gaussian smearing of 0.2 eV. Each energy had a search for lower electronic states. rev-vdW-DF2's also tested for a magnet, and the other methods have spin only where it found one. Wavenumbers are with the slab held still, so by the reduced mass the stretch of a bond to one of its atoms is too low, by up to about half where that atom is much the lighter. Reactants and products are each at their lowest found, and apart, from runs that aren't among those timed here. Atoms count as bonded within 1.22 times the sum of their covalent radii plus 0.1 Å, and hollows of different stacking aren't told apart.", "search": "The learned potential PET-MAD began 32 scans, and refined the lowest, which it also tried at 24 other places. Another learned potential climbed from 32 copies of the lowest tops. DFT tried 2 of the lowest paths, and a lower one may exist. Moves between sites and conformers are taken to be faster than the step. One calculator jumped between all these structures, which is the likely cause of any warning on its trajectory's energy.", "known_errors": ["Against 15 barriers of small molecules on Ru, Rh, Ir and NiAl, derived from measurements (three are those of functionals that match molecular beams, one of them RPBE), the mean absolute error was 0.41 eV (46% of the mean size) in rev-vdW-DF2, 0.50 (55%) in r²SCAN+rVV10, 0.35 (39%) in optB88-vdW and 0.16 (18%) in RPBE. On average rev-vdW-DF2 put the 7 from the gas 0.56 eV (77%) too low, the 5 splittings on the surface 0.29 eV (31%) too low and the 3 recombinations 0.28 eV (22%) too high. In rev-vdW-DF2, 29 differences between them of over 0.2 eV (0.87 on average) were 58% off, and 86% had the right sign. So rev-vdW-DF2 missed our pass mark (0.2 eV and 25%, with differences under 50% off and 85% right in sign). RPBE met it. Trends between faces are barely tested. No measured case had a halogen, a precursor or a large ligand, or was on Mo or a silicide.", "In all 26 whole reactions that were checked against tabulated enthalpies (of metal halides, carbonyls and RuO₄), all four methods put the way from the gaseous precursor to the film too far uphill, by a mean 1.6 to 1.9 eV a molecule (47% to 57% of the mean size). Their spread doesn't show this error, and how it's shared among the steps is unknown.", "A random 162 steps were searched again on PET-MAD alone, about three times as hard and from another seed. In rev-vdW-DF2 its top was over 0.1 eV lower (about 14% of a typical barrier) in 24, and that much higher in 11. Only 10 of the lower ones were converged saddles that lead to the products, and those were at most 0.5 eV lower.", "As a test of the program alone, VASP made r²SCAN+rVV10 single points on the same structures for 1099 steps of smaller fragments without spin. Its barriers differed from our DFT code's by a mean 0.004 eV (0.6% of their mean size), and by at most 0.03."], "outcome": "The top is a saddle that was converged on DFT's forces, with a negative curvature along its mode. DFT relaxations from its two sides gave the structures before and after it. Those could stop at 0.05 eV/Å, so either may be a shelf and no true minimum.", "top_above_the_reactants_eV": {"rev-vdW-DF2": 0.61, "r²SCAN+rVV10": 0.68, "optB88-vdW": 0.56, "RPBE": 0.59, "range": "0.12 eV, 20% of their mean size (0.12 eV without RPBE)"}, "reaction_energy_eV": {"rev-vdW-DF2": -0.63, "r²SCAN+rVV10": -0.7, "optB88-vdW": -0.63, "RPBE": -0.8, "range": "0.17 eV, 25% of their mean size (0.07 eV without RPBE)", "signs": "agree"}, "rates": {"about": "By transition-state theory, at kT/h over the highest in free energy of the top and the two sides, with no tunnelling, diffusion or count of equivalent paths. Where two fragments meet, a constant is per site, and is to be multiplied by both coverages. The adsorbate's atoms vibrate harmonically on a rigid slab, with imaginary modes and those under 50 cm⁻¹ raised to that, which understates the entropy of what is loosely bound.", "°C": [200, 300, 400], "forward": {"rev-vdW-DF2_zero_point_change_to_the_top_eV": -0.01, "rev-vdW-DF2_prefactor_over_the_top_at_300_°C_per_s": "1.6e+13", "log10_rate_constant_per_s": {"rev-vdW-DF2": [6.7, 7.9, 8.7], "r²SCAN+rVV10": [5.9, 7.3, 8.2], "optB88-vdW": [7.2, 8.3, 9.1], "RPBE": [6.9, 8.1, 8.9], "range": [1.3, 1.0, 0.9], "range_without_RPBE": [1.3, 1.0, 0.9]}}, "backward": {"rev-vdW-DF2_zero_point_change_to_the_top_eV": -0.01, "rev-vdW-DF2_prefactor_over_the_top_at_300_°C_per_s": "3.9e+12", "log10_rate_constant_per_s": {"rev-vdW-DF2": [-0.6, 1.7, 3.4], "r²SCAN+rVV10": [-2.1, 0.5, 2.3], "optB88-vdW": [-0.1, 2.1, 3.7], "RPBE": [-2.1, 0.4, 2.3], "range": [2.0, 1.7, 1.4], "range_without_RPBE": [2.0, 1.6, 1.4]}}}, "in_rev-vdW-DF2": {"apart": {"Ru(cyclo[C(CH2CH2)CHCHCHCH])(EtCp)*": "Ru to 1 Al and 2 Ru; C to 1 Ru (×3); H to 1 Ru; C to 1 Al and 1 Ru (×3)", "Ru(EtCp)*": "Ru to 2 Al and 2 Ru", "cyclo[C(CH2CH2)CHCHCHCH]*": "C to 2 Ru; H to 1 Ru; C to 1 Al and 1 Ru (×2); C to 1 Ru (×3)"}, "along_the_path": {"before": {"eV_against_the_top_on_the_structures_mesh": -0.61, "parting_Ru1–C2_Å": 2.13, "bonded": "Ru to 1 Al and 2 Ru; C to 1 Ru (×3); H to 1 Ru; C to 1 Al and 1 Ru (×3)"}, "top": {"eV_against_the_top_on_the_structures_mesh": 0.0, "parting_Ru1–C2_Å": 2.72, "bonded": "Ru to 1 Al and 2 Ru; C to 1 Ru (×3); C to 1 Al and 1 Ru (×3)"}, "after": {"eV_against_the_top_on_the_structures_mesh": -0.21, "parting_Ru1–C2_Å": 3.57, "bonded": "Ru to 1 Al and 2 Ru; C to 1 Al and 1 Ru (×3); H to 1 Ru; C to 1 Ru (×3)"}}, "at_the_top": {"bonds_to_the_slab_Å": {"Ru1–Ru(s)": [2.45, 2.52], "Ru1–Al(s)": [2.56], "C2–Ru(s)": [2.27], "C8–Ru(s)": [2.26], "C8–Al(s)": [2.45], "C9–Ru(s)": [2.3], "C9–Al(s)": [2.35], "C11–Ru(s)": [2.12], "C13–Ru(s)": [2.39], "C13–Al(s)": [2.49], "C15–Ru(s)": [2.16]}, "own_bonds_Å": {"C2–C5": 1.55, "C5–C8": 1.52, "C8–C9": 1.53, "C9–C11": 1.44, "C11–C13": 1.44, "C8–C15": 1.46, "C13–C15": 1.49, "C17–C21": 1.52, "Ru1–C24": 2.33, "C21–C24": 1.5, "Ru1–C25": 2.28, "C24–C25": 1.43, "Ru1–C27": 2.27, "C25–C27": 1.43, "Ru1–C29": 2.23, "C27–C29": 1.42, "Ru1–C31": 2.24, "C24–C31": 1.43, "C29–C31": 1.44}, "bader_charge_e": -1.29, "bader_charges_e": {"Ru1": -0.02, "C2": -0.3, "C5": 0.06, "C8": -0.22, "C9": -0.32, "C11": -0.1, "C13": -0.24, "C15": -0.13, "C17": 0.03, "C21": 0.05, "C24": -0.06, "C25": -0.12, "C27": -0.1, "C29": -0.1, "C31": -0.12}, "work_function_eV": {"clean": 4.91, "with_it": 4.01}, "d_band_centre_of_the_bonded_atoms_when_clean_eV": -0.83, "largest_move_of_a_slab_atom_Å": 0.23, "wavenumbers_cm-1": "160i 50 57 66 85 109 123 133 137 158 169 179 214 235 246 286 291 302 324 332 344 394 408 422 452 548 556 559 591 606 685 737 746 756 773 789 799 809 820 824 857 864 882 887 900 926 939 971 1001 1008 1012 1023 1030 1043 1050 1051 1065 1117 1127 1182 1212 1213 1228 1234 1277 1283 1293 1324 1337 1349 1357 1363 1371 1375 1376 1397 1440 1444 1457 2579 2678 2871 2923 2926 2942 2987 3003 3017 3028 3037 3053 3061 3094 3124 3133 3142", "structure_Å": "Ru1 0.00 0.00 1.95; C2 -1.00 -2.52 2.14; H3 -1.43 -1.87 2.92; H4 -1.90 -3.18 1.96; C5 0.12 -3.40 2.77; H6 0.41 -2.94 3.73; H7 -0.30 -4.39 3.00; C8 1.41 -3.65 2.00; C9 2.49 -2.57 1.99; H10 2.24 -1.54 2.27; C11 3.77 -3.16 2.31; H12 4.61 -2.66 2.80; C13 3.60 -4.57 2.12; H14 4.35 -5.30 2.43; C15 2.14 -4.90 2.10; H16 1.77 -5.73 2.71; C17 3.78 0.65 3.86; H18 4.80 1.06 3.76; H19 3.75 -0.30 3.29; H20 3.61 0.41 4.92; C21 2.76 1.64 3.33; H22 2.99 1.88 2.26; H23 2.86 2.61 3.86; C24 1.33 1.21 3.44; C25 0.81 0.04 4.08; H26 1.41 -0.76 4.51; C27 -0.62 0.13 4.13; H28 -1.29 -0.60 4.59; C29 -1.01 1.30 3.45; H30 -2.03 1.67 3.30; C31 0.19 1.97 3.01; H32 0.22 2.94 2.51; Al(s) -1.16 1.23 0.03; Ru(s) 1.40 0.36 -0.03; Ru(s) -1.06 -1.43 0.15; Al(s) 1.34 -2.29 -0.04; Ru(s) 1.36 -4.87 0.09; Ru(s) 3.78 -3.17 0.19; Al(s) 3.82 -5.74 -0.06"}}, "notes": ["Whatever has over nine atoms other than H is in a wider cell than the rest. Each energy is taken against its own cell's clean slab."], "doubts": ["Some of these results are doubtful; see the notes after them."], "notes_on_the_results": {"doubts": ["Ru(cyclo[C(CH2CH2)CHCHCHCH])(EtCp)* has a ring that lies on the slab, and holds its Ru by only one carbon, so it's well on the way to splitting."]}, "run_times": ["a search for a fragment's poses with the learned potential PET-MAD (144 atoms): 2,343 s on 16 vCPUs (Intel Xeon).", "a search for a step's saddles with the learned potential PET-MAD (144 atoms): 1,558 s on 16 vCPUs (AMD EPYC).", "rev-vdW-DF2 search for a saddle and its ends in our DFT code, with the learned potential PET-MAD choosing the steps (144 atoms): 2,616 s on 16 vCPUs (Intel Xeon).", "rev-vdW-DF2 relaxation of a slab in our DFT code (112 atoms): 59 s on 16 vCPUs (Intel Xeon).", "rev-vdW-DF2 single point on a slab in our DFT code, with a search for lower electronic states, 3 runs (112 to 144 atoms): 43 to 1,091 s each on 16 vCPUs (AMD EPYC, Intel Xeon).", "r²SCAN+rVV10 single point on a slab in our DFT code, with a search for lower electronic states, 2 runs (112 to 144 atoms): 177 to 866 s each on 16 vCPUs (AMD EPYC, Intel Xeon).", "optB88-vdW single point on a slab in our DFT code, with a search for lower electronic states, 2 runs (112 to 144 atoms): 106 to 302 s each on 16 vCPUs (AMD EPYC, Intel Xeon).", "RPBE single point on a slab in our DFT code, with a search for lower electronic states, 2 runs (112 to 144 atoms): 69 to 75 s each on 16 vCPUs (AMD EPYC).", "searches for saddles and their ends with a learned potential, and not DFT (144 atoms): 11 s on one shared H100.", "rev-vdW-DF2 force constants of an adsorbate by finite differences in our DFT code, 6 runs (144 atoms): 756 to 1,659 s each on 16 vCPUs (AMD EPYC, Intel Xeon)."]}